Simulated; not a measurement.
{"film": "amorphous In–Ga–Zn oxide (In:Ga:Zn = 4:1:1)", "defect": "one added H", "method": "Plane-wave PAW DFT in VASP 6.6.1, with the potentials In_d, Ga_d_GW, Zn, O and H, at 450 eV, in a periodic amorphous cell of about 72 metal atoms, made self-consistent at the one k-point (¼, ¼, ¼). Each run begins with a rough one in PBEsol, which in a charged cell gives a BRMIX warning, as it starts from neutral atoms. Every run is a single point at a structure that r²SCAN relaxed in our DFT code, in a cell that a learned potential had quenched. A defect's structure is a minimum from a search about one site. It needn't be the lowest there, nor its charge the stable one. The cell has one defect for about 100 O, and a uniform background cancels any charge. Its O are matched to the perfect film's by the least movement, which also names any vacant site, and a distance from the defect is from the nearest of that site and its H. r²SCAN and LAK are meta-GGAs, and HSE06 is a screened hybrid. A quadrupole coupling, as NMR sees it, is C_Q = eQV_zz/h, where V_zz is the largest principal value in size of the electric field gradient at the nucleus, with the atoms at rest and no spin. η is that tensor's asymmetry, from 0 to 1, and near 1 the sign of C_Q means little. Q is 2.85783 for ²H, −25.58 for ¹⁷O, 772 for ¹¹⁵In, 107 for ⁷¹Ga and 122 for ⁶⁷Zn, in mb (Pyykkö, Mol. Phys. 116, 1328, 2018), the last good to 8%. The cores are frozen, so their polarisation is left out. The atoms described are any H, any hydroxyl's O, the nearest metal to any H on metal and, where electrons are trapped, the nearby metal or pair of metals whose spheres gain most s electrons in r²SCAN. Beside an H, those must also match the metals that hold the electrons in our DFT code. If that leaves no O or no metal, the most changed one is added, which is that within 4 Å whose 1s level the defect moves most, up or down. In, Ga and Zn count as bonded to O within 2.65, 2.35 and 2.5 Å, and to H within 2.45, 2.2 and 2.25, and H to O within 1.3.", "film's_making": "The film is modelled by 7 cubic, periodic and stoichiometric cells of 174 atoms, with no surface and no hydrogen of their own. A learned potential cooled each from a melt, at 10 K/ps from 1,900 to 700 K, at no pressure. 1 more of this film's cells was dropped for beginning to crystallise. r²SCAN relaxed the cells to zero pressure, though a cube keeps a shear stress of about 1 GPa, and aged them: it put a vacancy (neutral, and +2) or a proton at each O, or a hydride beside each metal atom, relaxed, undid that and relaxed again, and kept any form that was over 0.04 eV lower with no O–O or metal–metal bond. A wider search can still find lower ones. A sputtered or ALD film isn't made so, and its structure may differ.", "known_errors": "Against PySCF's r²SCAN with all electrons in 11 small molecules, the gradients at In, Ga and Zn were on average 10 to 12% too small with the usual potentials, and 2 to 4% with semicore ones, which free the next s and p shells. With either they were about 4% too small at O, and 3% too large at H. In four cells of amorphous InGaZnO₄, semicore potentials raised In's by 10%, Ga's by 9% and Zn's by 4%. No value here is corrected for that. In five defects' cells with the usual potentials, a cutoff of 600 eV or four k-points moved an element's in r²SCAN by under 1% on average. No larger cell was tried, and no second code has repeated a film.", "lab_check": "Against seven measured couplings of Zn, Ga and O in crystalline oxides and hydroxides, r²SCAN's median miss was 20%, which misses our bar of 15%, LAK's 20% and HSE06's 18%. r²SCAN's were 20 to 26% too small at three Ga, 43% at the one Zn, and up to 17% too large at three O. With semicore potentials, which we tried afterwards, its median miss was 18%. We found none at In or H, or in a film.", "series": "Quadrupole couplings: added H atoms in amorphous In–Ga–Zn oxide (In:Ga:Zn = 4:1:1)", "cell": {"name": "cell 2, site 171", "atoms_with_no_defect": "In48 Ga12 Zn12 O102", "side_Å": 13.23, "film's_density_g/cm³": 6.37}, "charge": "+1", "hydrogen_is": "a hydroxyl", "atoms_within_4_Å_of_the_defect_or_described_below,_by_their_numbers_in_this_cell,_xyz_in_Å": "H 174: 0.00 0.00 0.00; O 117: -0.72 0.16 -0.64; O 164: 1.94 0.25 -0.22; O 105: 0.21 -2.32 0.33; In 19: 0.89 1.01 -1.96; In 29: -1.30 -1.78 -1.31; In 4: -2.17 0.98 1.26; Zn 60: 2.03 -1.74 -0.41; O 146: -0.68 2.30 1.74; O 89: -1.97 -0.98 2.01; O 91: 0.08 2.91 -1.11; In 42: -0.14 -1.86 2.51; Ga 48: 2.81 1.23 1.11; O 79: 0.76 -0.12 3.52; O 155: -2.55 -0.69 -2.70; O 121: -2.75 2.59 -0.07; O 88: -3.80 0.05 0.24; O 129: 2.37 -0.14 -3.13; O 167: -2.75 -2.80 -0.29; O 94: -0.28 -2.91 -2.72", "about_this_form": ["A wider search in r²SCAN has since found a lower form at this site and charge."], "nuclei": [{"nucleus": "²H of atom 174", "is": "a hydroxyl's H", "neighbours_(and_how_many_O_each_metal_has)": "nearest O at 0.978 and 1.96 Å; its O has In at 2.13 Å (5 O), In at 2.25 Å (6 O), In at 2.53 Å (6 O)", "C_Q_MHz": {"r²SCAN": 0.259, "LAK": 0.258, "HSE06": 0.261}, "η": {"r²SCAN": 0.04, "LAK": 0.04, "HSE06": 0.04}}, {"nucleus": "¹⁷O of atom 117", "is": "a hydroxyl's O", "neighbours_(and_how_many_O_each_metal_has)": "In at 2.13 Å (5 O), In at 2.25 Å (6 O), In at 2.53 Å (6 O); H at 0.978 Å", "from_the_defect_Å": 0.98, "in_the_perfect_film": "In at 2.05 Å (5 O), In at 2.11 Å (6 O), In at 2.22 Å (6 O)", "moved_from_there_Å": 0.17, "in_the_perfect_film_in_r²SCAN": {"C_Q_MHz": 5.63, "η": 0.47}, "C_Q_MHz": {"r²SCAN": -5.07, "LAK": -5.41, "HSE06": -5.02}, "η": {"r²SCAN": 0.35, "LAK": 0.33, "HSE06": 0.34}}, {"nucleus": "¹¹⁵In of atom 19", "is": "the most changed metal within 4 Å", "neighbours": "O at 2.13, 2.17, 2.21, 2.22, 2.23 and 2.25 Å; nearest metal Zn at 3.07 Å", "from_the_defect_Å": 2.38, "in_the_perfect_film": "O at 2.11, 2.15, 2.18, 2.23, 2.28 and 2.31 Å; nearest metal Zn at 3.12 Å", "moved_from_there_Å": 0.18, "in_the_perfect_film_in_r²SCAN": {"C_Q_MHz": 222, "η": 0.24}, "C_Q_MHz": {"r²SCAN": 192, "LAK": 190, "HSE06": 204}, "η": {"r²SCAN": 0.65, "LAK": 0.66, "HSE06": 0.65}}], "other_atoms_within_4_Å": {"columns": "the atom (and its neighbours), its distance from the defect in Å, C_Q in MHz in the perfect film in r²SCAN, the same here in r²SCAN, LAK and HSE06, and η here in r²SCAN", "rows": ["O 164 (InGaZn) 1.96 4.69 4.58 4.21 4.80 0.82", "O 105 (In3Zn) 2.35 2.75 2.52 2.40 2.63 0.54", "In 29 (5 O) 2.56 -176 -67 -67 -70 0.97", "In 4 (6 O) 2.69 -224 314 313 330 0.63", "Zn 60 (4 O) 2.71 -15.7 -15.0 -15.3 -15.7 0.40", "O 146 (In3) 2.96 5.19 4.87 4.42 5.19 0.33", "O 89 (In2Ga2) 2.98 2.46 2.33 2.16 2.46 0.59", "O 91 (In4) 3.11 -2.61 2.67 -2.49 2.82 0.95", "In 42 (5 O) 3.13 282 314 311 329 0.70", "Ga 48 (4 O) 3.26 31.5 29.0 29.0 30.0 0.12", "O 79 (In2Ga2) 3.60 4.06 4.08 3.91 4.20 0.64", "O 155 (In4) 3.77 3.14 3.60 3.42 3.74 0.31", "O 121 (In4) 3.78 -1.76 -1.38 -1.34 -1.43 0.51", "O 88 (In2Ga) 3.81 -3.92 -3.78 -3.51 -3.99 0.92", "O 129 (In3Zn) 3.93 2.46 2.54 2.37 2.70 0.37", "O 167 (In2Ga) 3.94 5.26 5.31 4.98 5.55 0.01", "O 94 (In2Ga) 3.99 4.50 4.46 4.05 4.77 0.74"]}, "run_times": ["r²SCAN ground state, with core levels and field gradients, in VASP, 2 runs (174 to 175 atoms): 602 to 924 s each on 16 vCPUs (AMD EPYC, Intel Xeon).", "LAK ground state, with core levels and field gradients, in VASP (175 atoms): 892 s on 16 vCPUs (Intel Xeon).", "HSE06 ground state, with core levels and field gradients, in VASP (175 atoms): 3,389 s on 16 vCPUs (Intel Xeon)."]}